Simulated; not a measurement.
{"formula": "Ba8Bi10O27", "space_group": "R-3", "property": "band gap", "method": {"name": "HSE06, without phonons or spin–orbit coupling, but for the values that name the coupling", "program": "dft", "known_error": "In our tests HSE06 closed several narrow gaps, of up to 0.3 eV, and an optical one of 0.75 eV. A zero can also be false where the real crystal has a lower symmetry."}, "notes": ["The calculation keeps the crystal's symmetry, so it could miss a gap that needs orbitals or charges to order, or atoms to pair."], "caution": "The crystal's structure or ground state is in some doubt; see the notes after the results.", "structure": {"cell": {"a": 10.747, "c": 22.488}, "sites": [["Ba", "6c", 0, 0, 0.1622], ["Ba", "18f", 0.0035, 0.341, 0.6074], ["Bi", "3a", 0, 0, 0], ["Bi", "3b", 0, 0, 0.5], ["Bi", "6c", 0, 0, 0.3418], ["Bi", "18f", 0.0006, 0.3311, 0.4443], ["O", "9d", 0.5, 0, 0.5], ["O", "18f", 0.0126, 0.8136, 0.2928], ["O", "18f", 0.0178, 0.1701, 0.0565], ["O", "18f", 0.0266, 0.5043, 0.8423], ["O", "18f", 0.0444, 0.8784, 0.5863]], "relaxed_in": "r²SCAN", "starting_structure": "a calculated one from the Alexandria database"}, "values": {"band_gap_eV": 0.0, "band_gap_with_spin_orbit_eV": 0.0}, "ground_state": {"method": "r²SCAN", "program": "dft", "energy_above_hull_meV_per_atom": 78, "band_gap_eV": 0.0, "band_gap_with_spin_orbit_eV": 0.0, "magnetic_order": "none"}, "notes_on_the_results": {"notes": ["The valence and conduction bands overlap, by at least 0.27 eV.", "When HSE06 is made self-consistent with spin–orbit coupling, any gap is still under 0.05 eV.", "The remaining notes are on the crystal's structure and ground state.", "The ground state's bands, in r²SCAN, touch or overlap only slightly, and that functional can close a real gap."]}, "run_times": {"this_property": ["HSE06 single point with band energies (45 atoms, 3×3×3 k-mesh, bands at 5 k-points): 82 s on 32 vCPUs (AMD EPYC).", "HSE06+SOC single point with band energies (45 atoms, 3×3×3 k-mesh, bands at 1 k-point): 29 min on 8 vCPUs (Intel Xeon).", "Together these used 4.6 vCPU-hours."]}}